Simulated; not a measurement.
{"formula": "In6ReO12", "space_group": "R-3", "property": "electronic permittivity and Born charges", "method": {"name": "HSE06 perturbation theory, with the ions held, on the structure from r²SCAN, in its magnetic order", "program": "dft", "known_error": "In our tests of HSE06 on 15 magnetic insulators, beside four in which it gave no value or didn't finish, the electronic permittivity was typically 6% from the measured one, and no crystal's mean error was much over 10%, except in two compounds of Eu, whose values were 20 and 51% too high, but no tested crystal had a moment on a 4d or 5d metal."}, "notes": ["The indices and the reflectance, at normal incidence, hold well below the gap and above the vibrations, and the polarisability is by Clausius and Mossotti's relation. A single permittivity is a mean over directions, and the single index and the reflectance follow from the mean electronic permittivity. The principal indices are listed lowest first, and the birefringence is their spread.", "Tensors have x along a and y in the plane of a and b, and a Born tensor is that of the atom at its site's listed position, with a row for each direction of the field. An element's sites are numbered in the structure's order.", "The structure's stability wasn't tested in HSE06.", "The values leave out spin–orbit coupling.", "The remaining notes are on the crystal's structure and ground state.", "The magnetic orders were compared without spin–orbit coupling, which is strong on Re, and can change which is lowest.", "r²SCAN can choose the wrong magnetic order, or give one to a crystal that really has none."], "caution": "Some of these results are doubtful; see the notes after them.", "values": {"electronic_permittivity": 4.77, "refractive_index": 2.18, "principal_refractive_indices": [2.141, 2.206, 2.206], "birefringence": 0.065, "reflectance_below_the_gap": 0.138, "electronic_polarisability_Å3_per_formula_unit": 31.1, "electronic_permittivity_tensor": [[4.87, 0, 0], [0, 4.87, 0], [0, 0, 4.58]], "born_charges_e": [{"site": "In", "mean": 3.61, "tensor": [[3.41, 0.34, 0], [0.25, 3.8, -0.54], [-0.17, 0.03, 3.61]]}, {"site": "Re", "mean": 8.01, "tensor": [[8.6, -0.14, 0], [0.14, 8.6, 0], [0, 0, 6.82]]}, {"site": "O1", "mean": -2.68, "tensor": [[-2.16, 0.96, -0.53], [0.88, -3.25, 1.2], [-0.63, 1.36, -2.62]]}, {"site": "O2", "mean": -2.27, "tensor": [[-2.41, -0.23, -0.15], [-0.11, -2.26, -0.04], [0.04, -0.15, -2.13]]}]}, "structure": {"cell": {"a": 9.528, "c": 8.928}, "sites": [["In", "18f", 0.0329, 0.2482, 0.645], ["Re", "3a", 0, 0, 0], ["O", "18f", 0.0155, 0.177, 0.8838], ["O", "18f", 0.0198, 0.2185, 0.3943]], "relaxed_in": "r²SCAN", "starting_structure": "a calculated one from the Materials Project"}, "ground_state": {"method": "r²SCAN", "program": "dft", "energy_above_hull_meV_per_atom": 43, "magnetic_order": "antiferromagnetic"}, "notes_on_the_results": {"notes": ["Where the gap without exact exchange is narrow or closed, as it is here, HSE06's electronic permittivity can be far off.", "The remaining notes are on the crystal's structure and ground state.", "Without a U, the gap in r²SCAN of a compound with moments on an open d shell can be several times too narrow."]}, "run_times": {"this_property": ["HSE06 single point (38 atoms, 3×3×3 k-mesh, spin-polarised): 58 s on 16 vCPUs (AMD EPYC).", "HSE06 DFPT permittivity and Born charges with their ground state (38 atoms, 3×3×3 k-mesh, further k-points of its own for the field's response, spin-polarised): 12 min on 32 vCPUs (AMD EPYC).", "Together these used 6.5 vCPU-hours."]}}